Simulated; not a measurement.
{"formula": "Ni3Pt", "space_group": "Pmm2", "property": "optical response and colour of a metal", "method": {"name": "r²SCAN", "program": "dft", "known_error": "In our tests on 21 metals, its reflectance near 633 nm missed the measured one by 4 percentage points in the median, but by 19 to 28 in copper, TiN and AuAl₂, and in an earlier test by 38 in VN."}, "notes": ["The spectrum is that of independent particles, without local fields or spin–orbit coupling. The free electrons' damping isn't calculated, but taken as 0.1 eV. The transitions between bands are smeared by 0.1 eV, and their lifetimes, which would smooth peaks and dips, are left out.", "A reflectance is a flat surface's at normal incidence, and the colour is that of its mirror reflection in daylight. They and ε are means over polarisations. The film is free-standing and has that mean ε, and the sunlight is AM1.5G. The sphere is far smaller than the wavelength, and a value for a range is a mean over photon energy.", "These are the figures of the magnetic order that is given, and can change much with that order. The plasma energy and colour can be far off if the moments are false.", "The lowest plasmon is taken as the first energy at which ε₁ rises through zero with an ε₂ under 2, or under 5 if that zero is sharp. The strongest peak of energy loss can lie far higher. Over 8 eV ε₁ often grazes zero, so the plasmon can be many eV wide, and another zero could have counted. Its energy hasn't been tested against measurement.", "The remaining notes are on the crystal's structure and ground state.", "r²SCAN can give a metal moments that are too large, or that the real one lacks, and can choose the wrong order."], "structure": {"cell": {"a": 2.632, "b": 4.171, "c": 4.373}, "sites": [["Ni", "1a", 0, 0, 0], ["Ni", "1b", 0, 0.5, 0.3382], ["Ni", "1c", 0.5, 0, 0.49], ["Pt", "1d", 0.5, 0.5, 0.8375]], "relaxed_in": "r²SCAN", "starting_structure": "a calculated one from the Alexandria database"}, "values": {"unscreened_plasma_energy_of_free_electrons_eV": 5.75, "least_unscreened_plasma_energy_over_polarisations_eV": 5.3, "polarisation_of_plasmon_and_onset": "along a", "lowest_plasmon_eV": 23.4, "interband_onset_eV": null, "reflectance_percent": {"450 nm": 64, "550 nm": 68, "633 nm": 71, "650 nm": 72}, "permittivity_at_633_nm": {"ε1": -16, "ε2": 22}, "interband_ε2": {"0.5 eV": 109, "0.75 eV": 49, "1 eV": 40, "1.25 eV": 42, "1.5 eV": 34, "2 eV": 21, "3 eV": 12, "5 eV": 5.3}, "plasmonic_quality_−ε1/ε2_at_633_nm": 0.72, "colour_CIELAB": {"L*": 86, "a*": 0, "b*": 3, "C*": 3}, "sunlight_absorbed_by_an_opaque_piece_percent": 28, "daylight_through_a_10_nm_film_percent": 20, "width_of_hyperbolic_range_eV": 0.0, "absorption_of_a_small_sphere_in_water_um2_per_um3": {"400 to 700 nm": 14, "700 to 1350 nm": 3.2}, "mean_interband_ε2_from_800_to_2500_nm": 48}, "ground_state": {"method": "r²SCAN", "program": "dft", "energy_above_hull_meV_per_atom": 81, "magnetic_order": "ferromagnetic"}, "notes_on_the_results": {"notes": ["The free electrons' plasma energy is 5.75 eV (6.3 along a, 5.3 along b and 5.6 along c). The plasmon is given for light polarised along a, where the crystal conducts best. That polarisation's ε₁ first rises through zero at 8.05 eV, but with an ε₂ of 3.1 that is too damped to count as a plasmon. With such a loss a zero counts only if its width is under a fifth of its energy, and this one's width is more than that energy. The lowest zero that is sharp, or has little loss, is the plasmon at 23.40 eV.", "For light polarised along a, the ε₂ of the transitions between bands is already over 1 at 0.3 eV, the lowest energy that is looked at, so no onset is given. A clear window, in which it stays under 1 just above the plasmon, is looked for only where the plasmon lies under 5 eV.", "At 633 nm, depending on the polarisation, it reflects 71% along a, 67% along b and 75% along c, a contrast of 8 points.", "The absorption of a small sphere of it in water has no strong, clear peak between 0.5 and 5 eV, but rises to 98 μm² per μm³ by 5 eV. The sphere's plasmon needs ε₁ near −3.5 and a small ε₂.", "From 7.71 eV to 8 eV, the highest that is looked at, ε₁ is negative for one polarisation and positive for another. But to count as hyperbolic it has to be larger in size than ε₂ in both, and no such range is 0.05 eV wide. Within that stretch it comes nearest at 7.85 eV, where ε is −0.20 + 3.0i along a, 0.21 + 2.8i along b and −0.22 + 2.9i along c.", "The remaining notes are on the crystal's structure and ground state.", "The crystal lies 81 meV per atom above another structure of this formula, one from the Materials Project in space group Pm-3m."]}, "run_times": {"this_property": ["r²SCAN single point with independent-particle optics (4 atoms, 4,356 k-points, 2,178-point k-mesh for the optics, 77 bands, k·p interpolation between the k-points, spin-polarised): 3.2 min on 16 vCPUs (Intel Xeon)."]}}